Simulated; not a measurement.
{"material": "amorphous Sn₅₇Ga₃₃Zn₁₀ oxide", "nominal_atomic_percent": {"Ga": 12.07, "O": 63.44, "Sn": 20.84, "Zn": 3.66}, "how_its_cells_were_made": "The learned potential PET-MAD-S 1.6 cooled 6 melts of about 100 atoms (starting temperature 3200 to 3700 K) at 71 to 81 K/ps, with its pressure corrected to DFT's, to 45% of their starting temperature, and then to 300 K in a few ps. VASP, in r²SCAN+rVV10 without spin, then relaxed each glass's atoms and volume at 0 K. Springs kept the hot anions from pairing. So fast a quench leaves more disorder than a real glass has, and the composition may really crystallise or unmix.", "cells": 6, "density": {"method": "The volume that VASP's r²SCAN+rVV10 gave after the learned potential's quench.", "known_error": "It was 4% from the measured density (root mean square) in 45 oxide glasses and dense films.", "g_per_cm3": 6.21}, "thermal_conductivity": {"method": "Calculated by the harmonic theory of Allen and Feldman, in r²SCAN+rVV10 without spin, by our plane-wave PAW DFT code. That relaxed each cell's atoms again at its volume, to 0.003 eV/Å, and found its force constants by perturbation theory, at 500 eV and Γ. They were interpolated to 4×4×4 wavevectors, with the long-ranged forces of the Born charges. A mode's diffusivity sums its couplings to the others by the heat flux, and we gave that sum's delta function a Gaussian's standard deviation of 1.1 meV, which is four spacings of the lower half of the modes. The modes have Bose–Einstein statistics, and the structure is frozen at every temperature. Anharmonicity, the long free paths of sound waves, any electrons' heat and a film's interfaces are left out.", "known_error": "It usually reads low, and it failed its check on films. For about 55 bulk oxide glasses at room temperature, it gave a median 0.8 of the measured value, and 0.65 to 1.1 for eight in ten. About a quarter of those were measured as diffusivities, which we multiplied by our own heat capacities. For 19 oxide and nitride films the median was 0.8 too, but that range was 0.5 to 1.6, and it predicted the changes between one laboratory's films no better than assuming none. In–Zn and In–Ga–Zn oxides read 0.45 to 0.75, and no oxide of Hf or Zr could be checked. Other temperatures are nearly unchecked, and the cold values can be much lower still, as Si₃N₄'s was at 100 K.", "numerical_tests": "In tests on three to fourteen oxide cells each, other k-points, a higher cutoff or HSE06 moved the value at 300 K by under 2%. Twice the atoms moved Al₂O₃'s by 2%, and SiO₂'s by −1 ± 8%. VASP's force constants, with our own sum, agreed within 3% in two cells.", "at_300_k_w_per_m_k": 0.85, "its_standard_error_over_the_cells": 0.008, "by_cell_at_300_k_w_per_m_k": {"1": 0.837, "2": 0.874, "3": 0.831, "4": 0.838, "5": 0.876, "6": 0.845}, "thermal_diffusivity_at_300_k_mm2_per_s": 0.334, "by_temperature_w_per_m_k": {"100 K": 0.451, "150 K": 0.608, "200 K": 0.718, "250 K": 0.795, "300 K": 0.85, "400 K": 0.918, "500 K": 0.955, "600 K": 0.978}}, "minimum_thermal_conductivity": {"method": "Cahill and Pohl's formula, for comparison, with the speeds of sound from Voigt's averages of VASP's r²SCAN+rVV10 elastic constants. For those a learned potential proposed how the ions follow a strain.", "known_error": "For about 75 oxides and nitrides, the value at 300 K was a median 1.0 times the measured one, and 0.7 to 1.6 for eight in ten. Such cells' Young's moduli average about a fifth under the measured ones, so the speeds are probably a tenth low.", "longitudinal_and_transverse_speeds_km_per_s": [5.48, 2.86], "at_300_k_w_per_m_k": 1.0, "at_high_temperature_w_per_m_k": 1.2}, "thermodynamics": {"method": "Our harmonic sums over the same r²SCAN+rVV10 modes of our DFT code, at constant volume.", "known_error": "They weren't checked against measurements. They leave out anharmonicity, expansion, the glass transition and the configurational entropy.", "heat_capacity_j_per_g_k": {"100 K": 0.169, "150 K": 0.255, "200 K": 0.322, "250 K": 0.373, "300 K": 0.41, "400 K": 0.458, "500 K": 0.486, "600 K": 0.502}, "vibrational_entropy_at_300_k_j_per_k_and_mole_of_atoms": 19.5, "zero_point_energy_mev_per_atom": 69.0}, "vibrations": {"method": "Our sums over the same harmonic r²SCAN+rVV10 modes and Allen–Feldman diffusivities of our DFT code, with the cells pooled. A participation ratio is 1 where all atoms share a mode's energy equally.", "known_error": "They weren't checked against measurements. In four cells of various glasses, VASP's wavenumbers agreed within about 5 cm⁻¹ (root mean square). So small a cell describes the lowest band poorly, and overstates a localised mode's participation ratio.", "columns": ["per cent of the modes", "their mean diffusivity in mm²/s", "per cent of the conductivity at 300 K", "their mean participation ratio at Γ", "per cent of the infrared intensity at Γ, by the Born charges of every cell"], "by_wavenumber_per_cm": {"0 to 50": [1.2, 1.049, 5.0, 0.13, 0.2], "50 to 100": [6.7, 0.547, 14.5, 0.26, 1.0], "100 to 150": [10.1, 0.438, 17.2, 0.33, 1.8], "150 to 200": [9.7, 0.407, 14.8, 0.38, 3.9], "200 to 250": [9.4, 0.347, 11.8, 0.4, 6.5], "250 to 300": [8.4, 0.284, 8.3, 0.42, 7.6], "300 to 350": [6.9, 0.234, 5.3, 0.37, 8.7], "350 to 400": [5.4, 0.19, 3.1, 0.27, 7.4], "400 to 450": [5.2, 0.201, 3.0, 0.23, 10.2], "450 to 500": [5.8, 0.247, 3.8, 0.27, 14.7], "500 to 550": [6.3, 0.269, 4.1, 0.26, 11.8], "550 to 600": [6.0, 0.259, 3.4, 0.26, 9.5], "600 to 650": [5.3, 0.244, 2.6, 0.25, 6.7], "650 to 700": [4.8, 0.217, 1.8, 0.19, 4.1], "700 to 750": [4.1, 0.134, 0.9, 0.14, 3.1], "750 to 800": [3.1, 0.089, 0.4, 0.08, 2.1], "800 to 850": [1.4, 0.032, 0.1, 0.04, 0.9], "850 to 900": [0.2, 0.009, 0.0, 0.02, 0.2]}}, "dielectric_response": {"method": "Perturbation theory in r²SCAN+rVV10 by our DFT code, on a shifted 2×2×2 mesh, with the ions' part from the harmonic modes at Γ. One soft mode can dominate that part in a cell, so these are medians over every cell.", "known_error": "These weren't themselves checked against measurements. In 356 oxide cells both constants were a median 2% above those of a method in VASP, whose static constant erred by about 25% against measured oxides. That one was 1.6 to 1.8 times too high for five of nine films with much La or Zr, and only 0.4 to 0.6 of the four highest measured constants, those of Nb₂O₅, SrTa₂O₆, LaLuO₃ and a bismuth borate.", "electronic_dielectric_constant": 4.13, "static_dielectric_constant": 14.2, "mean_born_charges_e": {"Ga": 3.07, "O": -2.06, "Sn": 4.12, "Zn": 2.21}}, "run_times": ["r²SCAN+rVV10 relaxation, perturbation theory with a field and Allen–Feldman sums in our DFT code, 6 runs (98 to 101 atoms): 510 to 841 s each on 16 vCPUs (AMD EPYC, Intel Xeon)."]}